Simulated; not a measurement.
{"formula": "C15H24N2O4", "space_group": "P1", "property": "spin–orbit splittings at the band edges", "method": {"name": "r²SCAN with spin–orbit coupling", "program": "dft", "known_error": "In our tests on 11 semiconductors with no atom heavier than tellurium, r²SCAN's split-off energies were typically 5% under the measured ones (in Carrier and Wei, arXiv:cond-mat/0403409), while its gaps are usually too narrow, and its spin splittings have had only one test against measurement (Sakano et al., arXiv:1205.3005)."}, "notes": ["The bands, and so the gap, were made self-consistent with spin–orbit coupling, with no atom moved.", "Coordinates of k are in the reciprocal axes of the conventional cell.", "The remaining notes are on the crystal's structure and ground state.", "In a crystal of molecules, the gap in r²SCAN+rVV10 was typically 35 to 45% narrower than by G₀W₀ in our tests."], "caution": "The crystal's structure or ground state is in some doubt; see the notes after the results.", "structure": {"cell": {"a": 5.097, "b": 5.411, "c": 13.987, "alpha": 86.77, "beta": 81.59, "gamma": 70.17}, "sites": [["C", "1a", 0, 0, 0], ["C", "1a", -0.0895, 0.517, 0.7204], ["C", "1a", -0.0625, 0.6435, 0.6213], ["C", "1a", 0.0676, 0.2953, 0.1187], ["C", "1a", 0.4405, 0.9683, 0.6366], ["C", "1a", 0.5417, 0.3941, 0.9417], ["C", "1a", 0.6327, 0.1486, 0.8987], ["C", "1a", 0.6781, 0.4419, 0.0141], ["C", "1a", 0.6597, 0.7404, 0.579], ["C", "1a", 0.7087, 0.8125, 0.4713], ["C", "1a", 0.7145, 0.0934, 0.4557], ["C", "1a", 0.863, 0.9511, 0.9281], ["C", "1a", 0.9105, 0.2452, 0.0436], ["C", "1a", 0.9305, 0.9824, 0.2429], ["C", "1a", 0.9467, 0.2594, 0.2235], ["H", "1a", 0.0109, 0.8098, 0.6255], ["H", "1a", 0.0701, 0.497, 0.112], ["H", "1a", 0.095, 0.501, 0.5716], ["H", "1a", 0.0821, 0.2697, 0.3572], ["H", "1a", 0.1807, 0.8475, 0.023], ["H", "1a", 0.1363, 0.5034, 0.2771], ["H", "1a", 0.1102, 0.4524, 0.7501], ["H", "1a", 0.2865, 0.1636, 0.1075], ["H", "1a", 0.3439, 0.1835, 0.2651], ["H", "1a", 0.2557, 1.0591, 0.6], ["H", "1a", 0.2878, 0.9023, 0.4458], ["H", "1a", 0.3645, 0.5489, 0.9178], ["H", "1a", 0.3692, 0.9039, 0.708], ["H", "1a", 0.493, 0.5814, 0.4262], ["H", "1a", 0.5249, 0.1123, 0.8425], ["H", "1a", 0.5269, 0.82, 0.3473], ["H", "1a", 0.5306, 0.1209, 0.6464], ["H", "1a", 0.6085, 0.6337, 0.0476], ["H", "1a", 0.5807, 0.5746, 0.5809], ["H", "1a", 0.7381, 0.4058, 0.2411], ["H", "1a", 0.7539, 0.6517, 0.7723], ["H", "1a", 0.8472, 0.3443, 0.7168], ["H", "1a", 0.9342, 0.7589, 0.8953], ["H", "1a", 0.9102, 0.6764, 0.4388], ["O", "1a", 0.1512, 0.8076, 0.2634], ["O", "1a", 0.4978, 0.2655, 0.4317], ["O", "1a", 0.7015, 0.9495, 0.2359], ["O", "1a", 0.9369, 0.1321, 0.4691], ["N", "1a", 0.1386, 0.3071, 0.2852], ["N", "1a", 0.4885, 0.7775, 0.4199]], "relaxed_in": "r²SCAN+rVV10", "starting_structure": "a measured one from the Crystallography Open Database"}, "values": {"r²SCAN_gap_without_the_coupling_eV": 4.33, "r²SCAN_gap_with_the_coupling_eV": 4.33, "valence_top_at": "near k = (0.5, 0.5, 0.04)", "conduction_bottom_at": "zone-boundary point k = (0, 0, 0.5)", "valence_spin_splitting_meV": 0, "valence_spin_splitting_coefficient_α_eV_Å": "under 0.05", "conduction_spin_splitting_meV": 0, "conduction_spin_splitting_coefficient_α_eV_Å": "under 0.05"}, "ground_state": {"method": "r²SCAN+rVV10", "program": "dft", "energy_above_hull_meV_per_atom": 94, "magnetic_order": "none"}, "notes_on_the_results": {"notes": ["Without the coupling, neither edge is a threefold level that lies clear of the other bands, so no split-off energy is given.", "Spins at the valence edge: the band's two branches lie within 1 meV of each other. Near the zone-boundary point k = (0.5, 0.5, 0) they have no splitting that is linear in k, or one with a coefficient under 0.05 eV Å. The fit gives about 0.005, which is too small to be resolved here.", "Spins at the conduction edge: the band's two branches lie within 1 meV of each other. Near the zone-boundary point k = (0, 0, 0.5) they have no splitting that is linear in k, or one with a coefficient under 0.05 eV Å.", "The remaining notes are on the crystal's structure and ground state.", "The crystal's relaxation moved far from the starting structure.", "Its volume ends 7% smaller than in the measured structure from which it began. The calculation leaves out thermal and zero-point expansion."]}, "run_times": {"this_property": ["r²SCAN single point, 2 runs (45 atoms): 7 s (30 k-points) and 19 s (140 k-points) on 16 vCPUs (AMD EPYC).", "r²SCAN single point with band energies, 3 runs (45 atoms, 30 k-points): from 10 s (bands at 45 k-points) to 23 s (bands at 152 k-points) on 16 vCPUs, summing to 52 s.", "r²SCAN+SOC single point with band energies (45 atoms, 30 k-points, with a search for the band edges over many further k-points): 72 s on 16 vCPUs (AMD EPYC).", "Together these used 40 vCPU-minutes."]}}